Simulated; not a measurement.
{"formula": "ZrGeCl6", "space_group": "C2/m", "property": "spin–orbit splittings at the band edges", "method": {"name": "r²SCAN with spin–orbit coupling", "program": "dft", "known_error": "In our tests on 11 semiconductors with no atom heavier than tellurium, r²SCAN's split-off energies were typically 5% under the measured ones (in Carrier and Wei, arXiv:cond-mat/0403409), while its gaps are usually too narrow, and its spin splittings have had only one test against measurement (Sakano et al., arXiv:1205.3005)."}, "notes": ["The bands, and so the gap, were made self-consistent with spin–orbit coupling, with no atom moved.", "The crystal has an inversion, which with time reversal keeps every level twofold, so no band's spins are split.", "Coordinates of k are in the reciprocal axes of the conventional cell.", "The remaining notes are on the crystal's structure and ground state.", "The gap of a halide in r²SCAN+rVV10 is typically 25 to 35% too narrow, by our tests."], "values": {"r²SCAN_gap_without_the_coupling_eV": 2.59, "r²SCAN_gap_with_the_coupling_eV": 2.59, "valence_top_at": "zone-boundary point k = (0, 0, 0.5)", "conduction_bottom_at": "zone-boundary point k = (0, 1, 0.5)", "valence_spin_splitting_meV": 0, "valence_spin_splitting_coefficient_α_eV_Å": 0, "conduction_spin_splitting_meV": 0, "conduction_spin_splitting_coefficient_α_eV_Å": 0}, "structure": {"cell": {"a": 6.373, "b": 10.812, "c": 6.348, "beta": 107.06}, "sites": [["Zr", "2a", 0, 0, 0], ["Ge", "2d", 0, 0.5, 0.5], ["Cl", "4i", 0.246, 0, 0.7646], ["Cl", "8j", 0.2329, 0.1589, 0.2405]], "relaxed_in": "r²SCAN+rVV10", "starting_structure": "a calculated one from the Alexandria database"}, "ground_state": {"method": "r²SCAN+rVV10", "program": "dft", "energy_above_hull_meV_per_atom": 35, "magnetic_order": "none"}, "notes_on_the_results": {"notes": ["Without the coupling, neither edge is a threefold level that lies clear of the other bands, so no split-off energy is given."]}, "run_times": {"this_property": ["r²SCAN single point, 2 runs (8 atoms): 7 s (45 k-points) and 11 s (192 k-points) on 4 vCPUs (Intel Xeon).", "r²SCAN single point with band energies, 2 runs (8 atoms, 45 k-points): 10 s (bands at 39 k-points) and 21 s (bands at 84 k-points) on 4 vCPUs (Intel Xeon).", "r²SCAN+SOC single point with band energies (8 atoms, 45 k-points, with a search for the band edges over many further k-points): 16 s on 16 vCPUs (Intel Xeon).", "Together these used 7.5 vCPU-minutes."]}}